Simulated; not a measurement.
{"formula": "Li4CuAuSb2", "space_group": "P-4m2", "property": "band gap", "method": {"name": "HSE06, without phonons or spin–orbit coupling, but for the values that name the coupling", "program": "dft", "known_error": "In our tests on 80 compounds of Cu or Ag, HSE06 missed the measured gap by 0.35 eV on average, and was usually too narrow."}, "notes": ["The change that spin–orbit coupling makes to the gap is from HSE06 made self-consistent with it."], "caution": "Some of these results are doubtful; see the notes after them.", "structure": {"cell": {"a": 4.547, "c": 6.419}, "sites": [["Li", "1a", 0, 0, 0], ["Li", "1c", 0.5, 0.5, 0.5], ["Li", "2g", 0, 0.5, 0.2505], ["Cu", "1b", 0.5, 0.5, 0], ["Au", "1d", 0, 0, 0.5], ["Sb", "2g", 0, 0.5, 0.7663]], "relaxed_in": "r²SCAN", "starting_structure": "a calculated one from the Open Quantum Materials Database"}, "values": {"band_gap_eV": 0.31, "gap_type": "indirect", "valence_top_at": "Γ", "conduction_bottom_at": "R", "least_direct_gap_eV": 0.61, "least_direct_gap_at": "Γ", "band_gap_with_spin_orbit_eV": 0.13, "least_direct_gap_with_spin_orbit_eV": 0.44}, "ground_state": {"method": "r²SCAN", "program": "dft", "energy_above_hull_meV_per_atom": 32, "band_gap_eV": 0.0, "band_gap_with_spin_orbit_eV": 0.0, "magnetic_order": "none"}, "notes_on_the_results": {"notes": ["In so narrow a gap the coupling may have inverted the bands, which this calculation doesn't check.", "The remaining notes are on the crystal's structure and ground state.", "The ground state's bands, in r²SCAN, touch or overlap only slightly, and that functional can close a real gap."]}, "run_times": {"this_property": ["HSE06 single point with band energies, 2 runs (8 atoms, 108 k-points): 12 s (bands at 3 k-points) and 15 s (bands at 1 k-point) on 16 vCPUs.", "HSE06+SOC single point (8 atoms, 108 k-points): 71 s on 16 vCPUs (Intel Xeon).", "HSE06+SOC single point with band energies (8 atoms, 108 k-points, bands at 3 k-points): 81 s on 16 vCPUs (AMD EPYC).", "Together these used 48 vCPU-minutes."]}}